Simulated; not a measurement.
{"formula": "CsBe2InF8", "space_group": "C2/m", "property": "Bader charges", "method": {"name": "r²SCAN, with Bader's analysis of the density", "program": "our DFT code", "known_error": "In our tests on over 100 crystals, our DFT code's and VASP's mean charges of an element differed by 0.01 e in the median, and by about 0.3 e at most, in perchlorates, where our DFT code's match a calculation with all the electrons."}, "notes": ["Sites are numbered by element in the order of the structure's list, and are given only where an element's atoms differ by 0.05 e or more.", "A Bader charge is not an oxidation state: in a salt it's usually smaller, and in an alloy it also counts how the atoms share the space.", "Our own script averages the atoms' charges, and gives any maximum of the density on a bond between two like atoms of a non-metal or metalloid to those atoms.", "The remaining notes are on the crystal's structure and ground state.", "The gap of a halide in r²SCAN is typically 25 to 35% too narrow, by our tests."], "values": {"mean_charges_e": {"Cs": 0.95, "Be": 1.78, "In": 2.25, "F": -0.85}, "charges_of_unlike_sites_e": {"F1": -0.83, "F2": -0.9, "F3": -0.83}, "mean_basin_volumes_Å3": {"Cs": 36.7, "Be": 1.3, "In": 11.0, "F": 16.2}}, "structure": {"cell": {"a": 8.366, "b": 5.4, "c": 8.661, "beta": 96.04}, "sites": [["Cs", "2a", 0, 0, 0], ["Be", "4i", 0.3784, 0, 0.6964], ["In", "2c", 0, 0, 0.5], ["F", "4i", 0.2466, 0, 0.553], ["F", "4i", 0.3195, 0, 0.8518], ["F", "8j", 0.0144, 0.2646, 0.3274]], "relaxed_in": "r²SCAN", "starting_structure": "a calculated one from the Alexandria database"}, "ground_state": {"method": "r²SCAN", "program": "our DFT code", "energy_above_hull_meV_per_atom": 15, "magnetic_order": "none"}, "notes_on_the_results": {"notes": ["The basins leave out 7% of the cell, where the density is under 0.001 electrons per bohr³."]}, "run_times": {"this_property": ["Our DFT code, r²SCAN single point with Bader charges (12 atoms, 243 k-points): 26 s on 4 vCPUs (Intel Xeon)."]}}